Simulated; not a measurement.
{"formula": "CaMgGe", "space_group": "Pnma", "property": "point defect", "of": {"defect": "Ca on Mg's site"}, "method": {"name": "DD-RSH-CAM supercell at one k-point, with the atoms held where r²SCAN left them after a search in PBEsol, and corrected for its size", "program": "VASP 6.6.1, with our DFT code for the band gap and the permittivities, and pydefect 0.10.1 for the correction", "known_error": "This sort of defect wasn't checked systematically, but donors' levels deeper than 0.1 eV were 0.4 eV from measured ones on average, and anion vacancies' 0.2 eV."}, "notes": ["Those differ slightly, which adds to the error of any difference between the runs, and can by itself fail a check.", "Charges from +2 to −2 were calculated, in a supercell of 48 atoms whose images lie 11.2 Å apart. There, at one mean-value k-point, away from Γ, VASP relaxed 13 defect structures with PBEsol, and then, with r²SCAN, the best at each charge that the defect held. A relaxation stops, often at its first step in the second functional, once it is predicted to gain under 4 meV more in the first or 8 meV in the second, and that gain is counted. One that runs out of steps may have up to 50 meV left. The size correction (after Kumagai and Oba) uses a static permittivity of 24 to 28 by axis, from our DFT code's perturbation theory with r²SCAN. That functional gives this crystal a direct gap of only 0.28 eV, so the permittivity is a rough one, from a coarse k-mesh that avoids the points of high symmetry.", "An electron that might trap itself beside it wasn't sought. Only the nearest neighbours are listed, so longer bonds may be left out."], "caution": "The crystal's structure or ground state is in some doubt; see the notes after the results.", "values": {"host_band_gap_eV": 0.19, "stable_charges": [0], "transition_levels": []}, "structure": {"cell": {"a": 7.5, "b": 4.439, "c": 8.33}, "sites": [["Ca", "4c", 0.0197, 0.25, 0.1805], ["Mg", "4c", 0.1428, 0.25, 0.5634], ["Ge", "4c", 0.2691, 0.25, 0.8856]], "relaxed_in": "r²SCAN", "starting_structure": "a calculated one from the Materials Project"}, "ground_state": {"method": "r²SCAN", "program": "our DFT code", "energy_above_hull_meV_per_atom": 0, "magnetic_order": "none"}, "notes_on_the_results": {"notes": ["VASP then ran DD-RSH-CAM on one of the defect's structures and on the perfect cell, with the atoms held. Those are the states that were stable in r²SCAN or might become so, and the hybrid hasn't tested any other charge. The valence-band top is the perfect cell's highest level, moved by r²SCAN's step from its k-point to the true top, and the gap of 0.2 eV is DD-RSH-CAM's by our DFT code. DD-RSH-CAM's share of exact exchange falls from 100% at short range to 6% at long range, which is the inverse of the crystal's electronic permittivity, and is half way between at 0.4 Å.", "The defect is neutral at every Fermi level, with no level found in the gap. No positive state was found to be stable in the gap. No negative state was found to be stable in the gap.", "Counting from the valence-band top, the study from r²SCAN's energies, in HSE06's gap of 0.3 eV, has no level in the gap.", "At a charge of 0, it has 4 Ge at 2.85 to 2.93 Å, 2 Mg at 3.32 to 3.34 Å and 3 Ca at 3.37 to 3.43 Å, where Mg had 4 Ge at 2.75 to 2.85 Å, 2 Mg at 3.26 Å and 3 Ca at 3.31 Å.", "The remaining notes are on the crystal's structure and ground state.", "Learned potentials relaxed some other structures of this formula and put them higher, and DFT didn't calculate them, so one may still be lower.", "In r²SCAN, a gap as narrow as this crystal's is often half the real one, or less."]}, "run_times": {"this_property": ["Our DFT code, r²SCAN DFPT permittivity and Born charges with their ground state (12 atoms, 144 k-points, further k-points of its own for the field's response): 99 s on 16 vCPUs (AMD EPYC).", "Our DFT code, RPA@r²SCAN dielectric matrix at one q-point with its ground state (12 atoms, 2 k-points, 1,157 empty bands, 150 eV screening cutoff): 21 s on 16 vCPUs (AMD EPYC).", "Our DFT code, DD-RSH-CAM single point (12 atoms, 54 k-points): 68 s on 16 vCPUs (AMD EPYC).", "Our DFT code, DD-RSH-CAM's screened stand-in single point with band energies, 3 runs (12 atoms, 54 k-points, bands at 4 k-points): 1.9 to 2.0 min each on 16 vCPUs (AMD EPYC), summing to 6.0 min.", "Our DFT code, r²SCAN single point (12 atoms, 45 k-points): 7 s on 4 vCPUs (AMD EPYC).", "Our DFT code, HSE06 single point with band energies, 2 runs (12 atoms, 54 k-points, bands at 4 k-points): 96 s to 2.0 min each on 16 vCPUs (AMD EPYC).", "Our DFT code, r²SCAN single point with band energies (12 atoms, 72 k-points, bands at 4 k-points): 12 s on 4 vCPUs (AMD EPYC).", "Our DFT code, r²SCAN DFPT permittivity and Born charges with their ground state (12 atoms, 45 k-points): 3.3 min on 16 vCPUs (AMD EPYC).", "Our DFT code, r²SCAN DFPT Γ-point phonons with their ground state (12 atoms, 45 k-points): 9.2 min on 16 vCPUs (AMD EPYC).", "pydefect, finite-size charge corrections, 12 runs: 2 to 3 s each on 4 vCPUs (AMD EPYC), summing to 28 s.", "Its runs, timed or not, include those on the perfect crystal, and the semilocal search for the defect's structures."]}}